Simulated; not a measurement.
{"formula": "Ra2NbVO6", "space_group": "I4/mmm", "property": "orbital make-up of the electronic states", "method": {"name": "r²SCAN+U (U = 1 eV on V), with Löwdin's projections of the states", "program": "our DFT code", "known_error": "In our tests on eleven compounds of Cr to Ni, VASP's U, which acts on other orbitals than our DFT code's, gave the d states 1 to 9 points more of the valence edge, in one made the lowest empty state another band's, and moved the d states' centre up by up to 0.4 eV and the anion's p down by up to 0.6 in the five where those were compared, while another choice of orbitals often changes a share by 10 to 60% of itself."}, "notes": ["Our DFT code projects the states on free atoms' orbitals, made orthogonal by Löwdin's method, and our own script averages over energy, so counts and shares are approximate.", "A shell's centre is the mean energy of the middle 80% of its filled states, over all its element's atoms, and its marks are the means around their 10% and 90% points. Its count includes its share of the bonds, so a formally empty shell has one too.", "What a shell has below the lowest energy that is counted, as in the 2s bands of N, O and F, is left out, so its count can be short.", "Energies are from the valence-band top, and states are counted down to −12 eV. A shell may have gaps between its marks, so its centre is a mean and needn't be a level. Weight in a distant band can pull a mark far out, and the centre too.", "The U lowers the filled states of the shell that it acts on and raises the empty ones, so these figures depend on its size.", "The shares of the highest filled and the lowest empty state are means over any states that are degenerate with them. Those within 0.3 eV can differ, since a flatter band nearby can outweigh that state.", "The rest of the states lies in shells that aren't named, such as most elements' outer s, or in no orbital, as between the atoms. Most metals' empty p shells aren't projected on, so their neighbours' counts and shares take in part of that weight.", "The empty d shell of Ra is projected on for the shares, and not for the counts.", "The d shell of Ra is wide enough to take in part of the neighbours' states, so its weight in the filled states can be too high.", "The values leave out spin–orbit coupling.", "The remaining notes are on the crystal's structure and ground state.", "Nearly all the compounds of Ra from which the hull is built are copies of like elements' compounds, so a missing competing phase is likelier than usual.", "In our tests on oxides, the gap in r²SCAN with a U missed measured ones by 0.5 eV on average, and was about as often too wide as too narrow.", "r²SCAN+U can choose the wrong magnetic order, or give one to a crystal that really has none.", "With a U, an order of the d orbitals can distort a crystal far more than it really does."], "caution": "The crystal's structure or ground state is in some doubt; see the notes after the results.", "structure": {"cell": {"a": 5.756, "c": 8.354}, "sites": [["Ra", "4d", 0, 0.5, 0.25], ["Nb", "2a", 0, 0, 0], ["V", "2b", 0, 0, 0.5], ["O", "4e", 0, 0, 0.24], ["O", "8h", 0.2491, 0.2491, 0]], "relaxed_in": "r²SCAN+U (U = 1 eV on V)", "starting_structure": "a guess, made by putting other elements into another crystal's structure, with its cell estimated from like compounds, by learned potentials and a fit to DFT's volumes"}, "values": {"filled_shells": {"Nb 4d": {"electrons_per_atom": 2.7, "centre_eV": -4.45, "lower_mark_eV": -6.8, "upper_mark_eV": -2.9}, "V 3d": {"electrons_per_atom": 3.1, "centre_eV": -2.06, "lower_mark_eV": -4.9, "upper_mark_eV": -0.1}, "O 2p": {"electrons_per_atom": 5.1, "centre_eV": -3.13, "lower_mark_eV": -5.3, "upper_mark_eV": -1.7}}, "shares_within_0.3_eV_of_the_valence_band_top_percent": {"V 3d": 67, "O 2p": 26, "Nb 4d": 4, "Ra 6d": 2, "the rest": 1}, "shares_within_0.3_eV_of_the_conduction_band_bottom_percent": {"V 3d": 67, "Nb 4d": 27, "O 2p": 4, "Ra 6d": 2, "the rest": 1}, "shares_of_the_highest_filled_state_percent": {"V 3d": 68, "O 2p": 28, "Ra 6d": 3, "the rest": 2}, "shares_of_the_lowest_empty_state_percent": {"V 3d": 68, "Nb 4d": 30, "Ra 6d": 2}}, "ground_state": {"method": "r²SCAN+U", "program": "our DFT code", "energy_above_hull_meV_per_atom": 18, "magnetic_order": "antiferromagnetic"}, "notes_on_the_results": {"notes": ["The remaining notes are on the crystal's structure and ground state.", "The crystal's relaxation began in space group Fm-3m with 10 atoms in the primitive cell, and didn't keep that symmetry.", "The lowest calculated mixture of competing phases rests on the fitted energy of V, with which that metal's compounds are usually off by 0.1 eV for each of its atoms, and seldom by over 0.3. Alloys and other metal-rich compounds of V are left out in r²SCAN+U, and one of them might lower the mixture.", "Against the structure on which the magnetic orders were first compared, the lowest one's relaxation strains the crystal by up to 1.8% and shifts atoms by up to 0.05 Å.", "The electrons with a U may settle in several states, and this is the lowest that a search found in this cell."]}, "run_times": {"this_property": ["Our DFT code, r²SCAN+U single point with density of states, 2 runs (20 atoms, 100 k-points, 700-point k-mesh for the density of states, spin-polarised): 60 s to 1.8 min each on 16 vCPUs.", "Of these, the runs added for the analysis of the shells (methods run: r²SCAN+U) used 29 vCPU-minutes.", "Of these, the runs added for the analysis of the band edges (methods run: r²SCAN+U) used 16 vCPU-minutes.", "A calculation may also rest on runs that weren't added for it."]}}